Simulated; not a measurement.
{"formula": "BaTiO3", "space_group": "P4mm", "property": "a dopant's or impurity's charge states, levels and formation energy", "of": {"defect": "interstitial Cu"}, "series": ["Guests between the atoms in BaTiO3 (P4mm)", "Cu between the atoms in different crystals"], "results": {"r²SCAN": {"method": {"name": "r²SCAN supercell at one k-point, searched from several starting structures in PBEsol, corrected for its size, and set against HSE06's band edges, with the energies of the states that are stable or nearly so from a larger supercell of 130 atoms", "program": "VASP 6.6.1 for the supercells and the alignment of the band edges, and our DFT code for the host's permittivities, gap in HSE06 and competing phases, with our own scripts for the search, the relaxations and the size correction", "known_error": "As it's run here, against 10 measured levels of interstitials (all in Si or Ge), this method was 0.08 eV off on average, or 7% of the gap (18% at worst), where guessing mid-gap is 27% off. Any that it didn't find in the gap (2) count as at its edge. That passed our mark. The tests of the method as it's run here weren't blind: the calculation, and our rules for which values count, were refined after results on those cases had been seen, though nothing was fitted to them. Formation energies were checked only for 8 interstitial 3d metals in Si, and were 0.43 eV (16%) from measured ones on average, and mostly too low.", "formation_energies": "They are VASP's, all lowered by 0.42 eV, which is our DFT code's difference from it on single points at a charge of +2, each with its own elements. That is because VASP's PAW files here are lighter. At a charge of +3 the shifted energy still lies about 0.10 eV above our DFT code's. The codes' difference can change with the guest's valence and bonds, so at another charge most of that shift may not apply."}, "values": {"host_band_gap_in_HSE06_eV": 3.31, "stable_charges": [3, 2, 1, 0], "further_charges_may_be_stable": true, "transition_levels": [{"charges": "+3/+2", "above_valence_band_eV": 1.25, "below_conduction_band_eV": 2.05}, {"charges": "+2/+1", "above_valence_band_eV": 2.63, "below_conduction_band_eV": 0.68}, {"charges": "+1/0", "above_valence_band_eV": null, "below_conduction_band_eV": null}], "formation_energy_with_fermi_level_at_valence_band_top_eV": {"+3": -2.62, "+2": -1.36, "+1": 1.26, "0": null}, "formation_energy_with_fermi_level_in_mid_gap_eV": 1.95, "growth_for_these_energies": {"favours_the_defect": "most", "chemical_potentials_from_elements_at_0_K_eV": {"Cu": 0.0}, "in_equilibrium_with": ["elemental Cu"]}, "unpaired_electrons": {"+3": 0, "+2": 1, "+1": 0}, "capture_of_a_carrier": {"charge_before": 3, "captures": "electron", "zero_phonon_line_eV": 2.05, "relaxation_energy_eV": 0.97, "mean_phonon_energy_meV": 76, "huang_rhys_factor": 12.8, "classical_barrier_to_nonradiative_capture_eV": 0.3, "emission_peak_if_radiative_eV": 1.08, "emission_width_at_300_K_eV": 0.67}}, "bader_charges": {"method": "Bader's partition of r²SCAN's density in our DFT code, on VASP's structures and spins, in units of e. They are usually much smaller than formal charges.", "by_the_cell's_charge": {"+3": {"guest": 1.19, "nearest_neighbours": [{"element": "O", "count": 4, "mean_charge": -1.17, "in_the_perfect_crystal": -1.3}]}, "+2": {"guest": 1.04, "nearest_neighbours": [{"element": "O", "count": 4, "mean_charge": -1.26, "in_the_perfect_crystal": -1.3}]}, "+1": {"guest": 0.7, "nearest_neighbours": [{"element": "O", "count": 3, "mean_charge": -1.28, "in_the_perfect_crystal": -1.3}]}}}, "second_code": {"method": "Our DFT code repeated the stable states in r²SCAN as single points on VASP's structures and spins, with its own PAW files and its own energies of the elements. It then searched each for a lower electronic state, with the spin free and the atoms held. The structures, the band edges, any change in a larger supercell and any hydrogen-like estimate are taken from the first calculation, so those aren't checked.", "levels_above_valence_band": {"(+3/+2)": {"VASP_eV": 1.25, "dft_eV": 1.35, "difference_as_percent_of_the_gap": 3.0}, "(+2/+1)": {"VASP_eV": 2.63, "dft_eV": 2.69, "difference_as_percent_of_the_gap": 1.8}}, "formation_energy_from_the_elements_in_mid_gap": {"dft_eV": 1.95, "difference_as_percent": -17.6}, "search_by_charge": {"+3": "It found no state more than 0.05 eV lower.", "+2": "It found no state more than 0.05 eV lower.", "+1": "It found no state more than 0.05 eV lower."}}, "g0w0": {"method": "Our DFT code ran G₀W₀ from r²SCAN, without spin–orbit coupling, on the host's own cell, with a k-mesh of 4×4×4, and on the defect's closed shells, with the supercell's 60 sites and one k-point. A closed shell's quasiparticle gives the level with the atoms held, and our own code corrects that for the cell's size, taking its charge as a point. VASP's energy of the relaxation that follows is added where an electron leaves, and subtracted where one arrives. A level that takes several electrons at once is the mean of its steps. These levels weren't converged in the cell's size or checked against measurements, and a d or f level can depend strongly on the functional from which G₀W₀ starts.", "host's_gap_eV": 3.32, "levels": {"(+3/+2)": {"r²SCAN's_level_as_percent_of_HSE06's_gap": 38, "G₀W₀'s_level_above_its_valence_band_eV": 0.93, "as_percent_of_its_gap": 28, "steps": [{"from_charge": 3, "to_charge": 2, "G₀W₀'s_level_with_the_atoms_held_eV": 1.89, "r²SCAN's_relaxation_energy_eV": 0.97, "change_in_a_larger_supercell_eV": 0.01}]}, "(+2/+1)": {"r²SCAN's_level_as_percent_of_HSE06's_gap": 79, "doubt": "Our DFT code warned of this quasiparticle, or it mixes several of r²SCAN's orbitals.", "G₀W₀'s_level_above_its_valence_band_eV": 2.57, "as_percent_of_its_gap": 78, "steps": [{"from_charge": 1, "to_charge": 2, "G₀W₀'s_level_with_the_atoms_held_eV": 1.23, "r²SCAN's_relaxation_energy_eV": 1.35, "change_in_a_larger_supercell_eV": -0.01}]}}}}, "HSE06": {"method": {"name": "HSE06 supercell at one k-point, with the atoms relaxed from where r²SCAN left them after a search in PBEsol, and corrected for its size, with r²SCAN's changes of energy in a larger supercell of 130 atoms", "program": "Our DFT code, after the semilocal runs in VASP 6.6.1, with our own scripts for the search, the relaxations and the size correction", "known_error": "As it's run here, against 9 measured levels of interstitials (all in Si or Ge), this method was 0.13 eV off on average, or 12% of the gap (28% at worst), where guessing mid-gap is 26% off. Any that it didn't find in the gap (2) count as at its edge. That missed our pass mark, since it lacked over a fifth of the levels. It gave no value for 1 more. The tests of the method as it's run here weren't blind: the calculation, and our rules for which values count, were refined after results on those cases had been seen, though nothing was fitted to them."}, "values": {"host_band_gap_eV": 3.35, "stable_charges": [3, 2, 1, 0], "further_charges_may_be_stable": true, "transition_levels": [{"charges": "+3/+2", "above_valence_band_eV": 0.98, "below_conduction_band_eV": 2.37}, {"charges": "+2/+1", "above_valence_band_eV": 2.62, "below_conduction_band_eV": 0.72}, {"charges": "+1/0", "above_valence_band_eV": null, "below_conduction_band_eV": null}], "capture_of_a_carrier": {"charge_before": 3, "captures": "electron", "zero_phonon_line_eV": 2.37, "relaxation_energy_eV": 1.08, "mean_phonon_energy_meV": 78, "huang_rhys_factor": 13.7, "classical_barrier_to_nonradiative_capture_eV": 0.39, "emission_peak_if_radiative_eV": 1.29, "emission_width_at_300_K_eV": 0.72}}}, "DD-RSH-CAM": {"method": {"name": "DD-RSH-CAM supercell at one k-point, with the atoms relaxed from where r²SCAN left them after a search in PBEsol, and corrected for its size, with r²SCAN's changes of energy in a larger supercell of 130 atoms", "program": "Our DFT code, after the semilocal runs in VASP 6.6.1, with our own scripts for the search, the relaxations and the size correction", "known_error": "As it's run here, against 9 measured levels of interstitials (all in Si or Ge), this method was 0.23 eV off on average, or 20% of the gap (54% at worst), and mostly too high, where guessing mid-gap is 26% off. Any that it didn't find in the gap (2) count as at its edge. That missed our pass mark, since it lacked over a fifth of the levels. It gave no value for 1 more. The tests of the method as it's run here weren't blind: the calculation, and our rules for which values count, were refined after results on those cases had been seen, though nothing was fitted to them."}, "values": {"host_band_gap_eV": 4.31, "stable_charges": [3, 2, 1, 0], "further_charges_may_be_stable": true, "transition_levels": [{"charges": "+3/+2", "above_valence_band_eV": 0.73, "below_conduction_band_eV": 3.59}, {"charges": "+2/+1", "above_valence_band_eV": 3.81, "below_conduction_band_eV": 0.51}, {"charges": "+1/0", "above_valence_band_eV": null, "below_conduction_band_eV": null}], "capture_of_a_carrier": {"charge_before": 3, "captures": "electron", "zero_phonon_line_eV": 3.59, "relaxation_energy_eV": 1.26, "mean_phonon_energy_meV": 83, "huang_rhys_factor": 15.2, "classical_barrier_to_nonradiative_capture_eV": 1.07, "emission_peak_if_radiative_eV": 2.33, "emission_width_at_300_K_eV": 0.8}}}}, "formation_energy_from_the_elements_in_mid_gap": {"about": "The guest comes from its element at 0 K, and any atom that it replaces returns to its own, so no compound limits their chemical potentials. The Fermi level is in the middle of HSE06's gap, and each method has its own lowest charge there. The elements have r²SCAN's structures and magnetic orders in each method, but for weak moments and moves worth under 0.05 eV, and any change that r²SCAN found in a larger supercell is added in each. Unless it's noted otherwise, the r²SCAN and rev-vdW-DF2 values are VASP's, shifted by our DFT code's difference from it on single points in r²SCAN. The HSE06 value comes from the same code and supercells as its levels, with no dispersion forces. The rev-vdW-DF2 value comes from single points in VASP on r²SCAN's structures and spins, at each charge within 0.5 eV of the lowest in r²SCAN. HSE06's and rev-vdW-DF2's formation energies haven't been checked against measurements. The shift of VASP's values is 0.42 eV downwards.", "r²SCAN": {"program": "VASP, shifted towards our DFT code", "charge": 2, "energy_eV": 1.95}, "HSE06": {"program": "our DFT code", "charge": 2, "energy_eV": 1.79, "by_charge_with_fermi_level_at_valence_band_top_eV": {"+3": -2.54, "+2": -1.56, "+1": 1.06}}, "rev-vdW-DF2": {"program": "VASP, shifted towards our DFT code", "charge": 2, "energy_eV": 2.32}, "agreement": {"on_the_sign": "they agree", "spread_eV": 0.53, "spread_as_percent_of_the_mean_size": 26}}, "explaining_quantities": {"about": "These are for the first supercell, and the charges that came out stable, except those whose energy is only an estimate. Each functional relaxes from the last one's structure, and stops once it's predicted to gain under 8 meV more (16 in r²SCAN, after its first step), so distances may be a few hundredths of an Å off its own minimum, or still the last one's. One k-point can split bonds that should be equal, by as much as 6% for a soft centre in a narrow gap, and so a splitting of that size doesn't show a real distortion. A guest's move off its site may be false too. Orbitals are Kohn–Sham ones at the supercell's one k-point, which misses the band edges, and count from that functional's own valence-band top with no correction for the cell's charge, so they aren't transition levels. The nearest atoms needn't all be bonded.", "host_band_edges_on_r²SCAN's_structure_with_the_mean_potentials_aligned": {"r²SCAN": {"valence_band_top_eV": 0.0, "conduction_band_bottom_eV": 2.18}, "HSE06": {"valence_band_top_eV": -0.72, "conduction_band_bottom_eV": 2.58}}, "r²SCAN": {"moments_and_shares": "within VASP's atomic spheres", "by_charge": {"+3": {"nearest_atoms_Å": {"O": [1.83, 1.83, 1.83, 1.83]}, "largest_move_of_a_host_atom_Å": 0.56, "the_cell's_moment_μB": 0, "highest_filled_orbital": {"eV": -0.46, "percent_on_the_guest": 1}, "lowest_empty_orbital": {"eV": 0.87, "percent_on_the_guest": 45}}, "+2": {"nearest_atoms_Å": {"O": [1.92, 1.92, 1.92, 1.92]}, "largest_move_of_a_host_atom_Å": 0.52, "the_cell's_moment_μB": 1, "moment_on_the_guest_μB": 0.53, "highest_filled_orbital": {"eV": 0.5, "percent_on_the_guest": 41}, "lowest_empty_orbital": {"eV": 2.1, "percent_on_the_guest": 60}}, "+1": {"nearest_atoms_Å": {"O": [1.91, 1.98, 1.99, 2.34]}, "largest_move_of_a_host_atom_Å": 0.45, "the_cell's_moment_μB": 0, "highest_filled_orbital": {"eV": 1.43, "percent_on_the_guest": 64}, "lowest_empty_orbital": {"eV": 2.57, "percent_on_the_guest": 2}}}}, "HSE06": {"moments_and_shares": "Hirshfeld's and Voronoi's, in our DFT code", "by_charge": {"+3": {"nearest_atoms_Å": {"O": [1.81, 1.81, 1.82, 1.82]}, "largest_move_of_a_host_atom_Å": 0.6, "the_cell's_moment_μB": 0, "highest_filled_orbital": {"eV": -0.51, "percent_on_the_guest": 0}, "lowest_empty_orbital": {"eV": 2.26, "percent_on_the_guest": 41}}, "+2": {"nearest_atoms_Å": {"O": [1.92, 1.92, 1.92, 1.92]}, "largest_move_of_a_host_atom_Å": 0.56, "the_cell's_moment_μB": 1, "moment_on_the_guest_μB": 0.62, "highest_filled_orbital": {"eV": 0.14, "percent_on_the_guest": 22}, "lowest_empty_orbital": {"eV": 3.7, "percent_on_the_guest": 0}}, "+1": {"nearest_atoms_Å": {"O": [2.03, 2.05, 2.05, 2.09], "Ba": [2.48, 2.53]}, "largest_move_of_a_host_atom_Å": 0.46, "the_cell's_moment_μB": 0, "highest_filled_orbital": {"eV": 1.34, "percent_on_the_guest": 52}, "lowest_empty_orbital": {"eV": 3.84, "percent_on_the_guest": 1}}}}, "DD-RSH-CAM": {"moments_and_shares": "Hirshfeld's and Voronoi's, in our DFT code", "by_charge": {"+3": {"nearest_atoms_Å": {"O": [1.8, 1.8, 1.8, 1.8]}, "largest_move_of_a_host_atom_Å": 0.62, "the_cell's_moment_μB": 0, "highest_filled_orbital": {"eV": -0.51, "percent_on_the_guest": 0}, "lowest_empty_orbital": {"eV": 3.62, "percent_on_the_guest": 46}}, "+2": {"nearest_atoms_Å": {"O": [1.91, 1.91, 1.91, 1.91]}, "largest_move_of_a_host_atom_Å": 0.59, "the_cell's_moment_μB": 1, "moment_on_the_guest_μB": 0.77, "highest_filled_orbital": {"eV": -0.21, "percent_on_the_guest": 9}, "lowest_empty_orbital": {"eV": 4.7, "percent_on_the_guest": 0}}, "+1": {"nearest_atoms_Å": {"O": [2.04, 2.04, 2.05, 2.07], "Ba": [2.48, 2.54]}, "largest_move_of_a_host_atom_Å": 0.48, "the_cell's_moment_μB": 0, "highest_filled_orbital": {"eV": 0.95, "percent_on_the_guest": 40}, "lowest_empty_orbital": {"eV": 4.78, "percent_on_the_guest": 1}}}}}, "structure": {"host": {"relaxed_in": "r²SCAN", "relaxed_by": "our DFT code", "cell": {"a": 3.972, "c": 4.113}, "sites": [["Ba", "1a", 0, 0, 0], ["Ti", "1b", 0.5, 0.5, 0.4818], ["O", "1b", 0.5, 0.5, 0.0394], ["O", "2c", 0.5, 0, 0.5223]], "starting_structure": "a measured one from the Crystallography Open Database"}, "defect_in_r²SCAN": {"supercell_vectors_Å": [[-3.972, -7.944, -4.113], [3.972, -7.944, 4.113], [-7.944, 3.972, 4.113]], "the_16_nearest_atoms_from_the_guest_by_charge_Å": {"+3": [["O", 0.0, -1.83, 0.02], ["O", 1.83, 0.0, 0.04], ["O", -1.83, 0.01, 0.03], ["O", 0.0, 1.83, 0.04], ["Ba", 0.02, 0.02, 2.54], ["Ba", -0.02, -0.02, -2.58], ["Ti", 2.05, 2.06, -0.18], ["Ti", 2.06, -2.06, -0.2], ["Ti", -2.06, -2.06, -0.17], ["Ti", -2.07, 2.06, -0.18], ["O", 1.95, 1.96, -1.99], ["O", -1.97, -1.98, -2.0], ["O", -1.98, 1.99, -2.0], ["O", 1.98, -1.98, -2.02], ["O", -1.95, -1.95, 2.15], ["O", -1.98, 1.99, 2.2]], "+2": [["O", 0.01, -1.92, 0.04], ["O", -1.92, 0.01, 0.05], ["O", 1.92, 0.0, 0.06], ["O", 0.0, 1.92, 0.06], ["Ba", 0.02, 0.03, 2.53], ["Ba", -0.03, -0.01, -2.55], ["Ti", 2.02, 2.03, -0.15], ["Ti", 2.04, -2.04, -0.17], ["Ti", -2.04, -2.04, -0.14], ["Ti", -2.05, 2.04, -0.15], ["O", 1.95, 1.96, -1.97], ["O", -1.98, -1.98, -1.98], ["O", -1.98, 1.99, -1.97], ["O", 1.98, -1.98, -1.99], ["O", -1.96, -1.95, 2.17], ["O", 1.98, -1.98, 2.23]], "+1": [["O", 0.0, 1.91, 0.08], ["O", -1.96, -0.32, 0.1], ["O", 1.96, -0.32, 0.1], ["O", 0.01, -2.34, 0.09], ["Ba", -0.05, -0.38, -2.48], ["Ba", -0.01, -0.36, 2.5], ["Ti", 1.97, 1.71, -0.08], ["Ti", -2.05, 1.7, -0.08], ["Ti", 1.92, -2.33, -0.11], ["Ti", -2.03, -2.33, -0.09], ["O", 1.94, 1.65, -1.91], ["O", -1.99, 1.66, -1.91], ["O", 1.96, 1.67, 2.21], ["O", -1.99, 1.66, 2.22], ["O", 1.95, -2.29, -1.94], ["O", -1.98, -2.29, -1.93]]}}}, "notes": {"on all the methods": ["By its imaginary polar vibration the perfect crystal would distort at 0 K, and these numbers are for the undistorted form.", "Charges from +3 to −1 were calculated, in a supercell of 60 atoms whose images lie 9.8 Å apart. There, at one mean-value k-point, away from Γ, VASP relaxed 59 defect structures with PBEsol, and then, with r²SCAN, the best at each charge that the defect held. A relaxation stops, often at its first step in the second functional, once it is predicted to gain under 4 meV more in the first or 8 meV in the second (16 after its first step), and that gain is counted. One that runs out of steps may have up to 50 meV left. The size correction (after Kumagai and Oba) uses a static permittivity taken as 21 to over 200 by axis. In our DFT code's perturbation theory with r²SCAN a polar vibration is imaginary, at 130i cm⁻¹, so the crystal has no static permittivity of its own, and that vibration is taken as real and very soft. Of the structures in PBEsol, 36 began from random places, at charges of +3, +2 and +1. Where PBEsol left other forms near the best there, the lowest few were relaxed in r²SCAN too. Last, four in PBEsol began from the best structure of a nearby charge. That stage found no clearly lower state that is counted. Since the first supercell's size can decide between close structures, one more of them, at a charge of +1, was relaxed in r²SCAN in a larger one too. No clearly lower state came of that.", "No charge more positive than +3 was calculated, though it may reach one, so a level may be missing, and the formation energy too high.", "Only its likeliest places and some random ones were calculated, so a lower one may have been missed.", "A guest that takes a host atom's site, and leaves that atom between the others, can count as this defect too, but the search often misses such forms. The values aren't compared with those of the two as separate defects, which may cost less.", "Only the nearest neighbours are listed, so longer bonds may be left out.", "Every value leaves out spin–orbit coupling, which in r²SCAN hardly changes the host's gap.", "The host was relaxed with its symmetry kept. On a coarser k-mesh that both codes took, VASP's gap with the supercell's PAW files differs from our DFT code's in HSE06 by −0.095 eV (−2.9%), and in DD-RSH-CAM by −0.104 eV (−2.4%). The conduction-band bottom is set by our DFT code's gap, so depths below it from VASP's cells would change by as much against VASP's own.", "DD-RSH-CAM's share of exact exchange comes from the electronic permittivity in r²SCAN, and wasn't made self-consistent. Fitted to the screening in the random-phase approximation on r²SCAN's bands, its inverse range is 1.45 Å⁻¹.", "The search can still miss a lower structure. In 91 settled defects of a random sample, twelve further random starting structures at each charge that they held lowered the least energy at some Fermi level by over 0.1 eV in 11, in r²SCAN's first supercell. The median of those falls was 0.4 eV (17% of the gap), and the largest 1.9 eV. Counting unstable charges too, 27 of 424 states fell by over 0.1 eV. This record's values include no such further random structures.", "To scale any error here, 0.1 eV is 3% of this crystal's gap in HSE06. The tests and other runs of ours that the methods' notes cite mostly used earlier builds of the programs."], "on r²SCAN": ["Aligned by the mean electrostatic potential, HSE06's valence-band top lies 0.73 eV below r²SCAN's, and its conduction-band bottom 0.40 eV above r²SCAN's, whose gap is 2.18 eV with the supercell's settings. Unless it is said below, a deep level stays put while those edges move, so its depth changes by that edge's shift.", "With r²SCAN, VASP also relaxed the states that are stable or nearly so in a larger supercell, of 130 atoms whose images lie 12.6 Å apart, and corrected them likewise. That changed their energies by −0.06 eV at +3, −0.05 eV at +2 and −0.06 eV at +1. The results include those changes, while the structures and the relaxation that follows a capture are the first cell's. Any other charge takes the change of the nearest one that was repeated. Counting from the valence-band top, the first cell alone gave (+3/+2) at 1.24 eV; (+2/+1) at 2.63 eV; (+1/0) not settled.", "The level (+1/0) isn't settled: at a charge of 0, its electron might trap itself in so polar a crystal, and no distortion that would trap it was calculated. It isn't known whether the defect can turn negative.", "At a charge of +1, it has 3 O at 1.91 to 1.99 Å. At a charge of +2, with one unpaired electron and 51% of the atoms' spin on one Cu, it has 4 O at 1.92 Å. At a charge of +3, it has 4 O at 1.83 Å.", "At a charge of +3 the defect can capture an electron from the conduction-band bottom, which frees 2.05 eV. The atoms then move, by 1.2 amu^½ Å in mass-weighted distance, and give 0.97 eV to phonons, so the emission peaks at 1.08 eV. Of that relaxation, 0.40 eV is the correction for the cell's size, mostly for the ions' polarisation beyond it. The motion and its forces are only those within the cell. By the forces that set off that motion, the phonons' mean energy is 76 meV, and so the Huang–Rhys factor is 13. That makes the band 0.64 eV wide at half its height in the cold, and 0.67 eV at 300 K. The two states' parabolas cross 0.30 eV up, which is the classical barrier to capture without light. Any error in HSE06's gap passes into these energies. Stiff modes rule the phonons' mean energy, so the Huang–Rhys factor is a lower bound. This isn't the light of a transition within Cu's own d or f shells, which wasn't calculated. In our tests of an earlier version of this method in GaN, emission peaks were 0.15 to 0.9 eV too low, or 4 to 26% of its gap.", "Where Cu has a partly filled d or f shell, its levels are less sure, since r²SCAN misplaces such a shell.", "These further numbers aren't settled. With a calculated band mass of 0.67 free-electron masses, a hydrogen-like model would bind the electron at a charge of 0 by under 0.01 eV.", "These numbers aren't settled, and are only for information. With the Fermi level at the valence-band top, the formation energy came out at 4.57 eV or less at a charge of 0. A bound isn't a run's energy, but that of the next charge with a weakly bound carrier added.", "With the Fermi level less than 0.87 eV above the valence-band top its energy is below zero, so it would form until it had pushed the Fermi level back.", "In such a compound of Ti, HSE06's gap may be too wide as well as too narrow, and the levels' depths err with it. The edges' error also passes into the formation energies of charged states, and of those with a shallow or localised carrier.", "The chemical potentials rest on energies at 0 K in r²SCAN, by our DFT code, of the elements, the host and any competing phases, each relaxed within its symmetry and searched for lower magnetic states in small cells. Those phases were picked from lists of known and predicted crystals by earlier calculations and learned potentials' estimates, so one may have been missed. Unmeasured cells that seem to be only the host with a little of the guest weren't counted."], "on HSE06": ["Our DFT code then relaxed the perfect cell and three of the defect's structures in HSE06, on the same lattice. The perfect cell's atoms moved by up to 0.03 Å, which gained 0.16 eV, and the defect's structures were given the same moves beforehand. The valence-band top and the gap of 3.35 eV are HSE06's by our DFT code for the crystal's own cell, whose atoms were relaxed likewise, but on a k-mesh and with its symmetry kept. That widened the gap by 0.04 eV.", "At each structure's end our DFT code searched for a lower electronic state, with the net spin free. The atoms were held in that search, so it can miss a state that is lower only once they have moved. For the states that count it found none more than 0.03 eV lower.", "With r²SCAN, VASP also relaxed the states that are stable or nearly so in a larger supercell, of 130 atoms whose images lie 12.6 Å apart, and corrected them likewise. That changed their energies by −0.06 eV at +3, −0.05 eV at +2 and −0.06 eV at +1. HSE06 wasn't run in that cell, and its energies at those charges are given the same changes. Any other charge takes the change of the nearest one that was repeated.", "As the Fermi level rises through the gap, the defect's charge goes from +3 to +2, then +1, then 0. (+3/+2) lies 0.98 eV above the valence-band top and 2.37 eV below the conduction-band bottom. (+2/+1) lies 2.62 eV above the valence-band top and 0.72 eV below the conduction-band bottom. (+1/0) isn't settled: at a charge of 0, its electron might trap itself in so polar a crystal, and no distortion that would trap it was calculated. It isn't known whether the defect can turn negative.", "Counting from the valence-band top, the study from r²SCAN's energies, in HSE06's gap of 3.31 eV on r²SCAN's structure, has (+3/+2) at 1.25 eV; (+2/+1) at 2.63 eV; (+1/0) not settled.", "At a charge of +1, it has 4 O at 2.03 to 2.09 Å. At a charge of +2, with one unpaired electron and 58% of the atoms' spin on one Cu, it has 4 O at 1.92 Å. At a charge of +3, it has 4 O at 1.82 Å.", "The defect's own relaxation in HSE06 gained 0.04 eV at +3, 0.03 eV at +2 and 0.10 eV at +1.", "At a charge of +3 the defect can capture an electron from the conduction-band bottom, which frees 2.37 eV. The atoms then move, by 1.4 amu^½ Å in mass-weighted distance, and give 1.08 eV to phonons, so the emission peaks at 1.29 eV. Of that relaxation, 0.40 eV is the correction for the cell's size, mostly for the ions' polarisation beyond it. The motion and its forces are only those within the cell. By the forces that set off that motion, the phonons' mean energy is 78 meV, and so the Huang–Rhys factor is 14. That makes the band 0.68 eV wide at half its height in the cold, and 0.72 eV at 300 K. The two states' parabolas cross 0.39 eV up, which is the classical barrier to capture without light. Any error in HSE06's gap passes into these energies. Stiff modes rule the phonons' mean energy, so the Huang–Rhys factor is a lower bound. This isn't the light of a transition within Cu's own d or f shells, which wasn't calculated. This hybrid's light, as it's calculated here, wasn't checked against measurement.", "Where Cu has a partly filled d or f shell, its levels are less sure, since its starting structures and spins come from semilocal functionals, and a hybrid too can misplace such a shell.", "In such a compound of Ti, HSE06's gap may be too wide as well as too narrow, and the levels' depths err with it."], "on DD-RSH-CAM": ["Our DFT code then relaxed the perfect cell and three of the defect's structures in DD-RSH-CAM, on the same lattice. The perfect cell's atoms moved by up to 0.04 Å, which gained 0.24 eV, and the defect's structures were given the same moves beforehand. The valence-band top and the gap of 4.31 eV are DD-RSH-CAM's by our DFT code for the crystal's own cell, whose atoms were relaxed likewise, but on a k-mesh and with its symmetry kept. That widened the gap by 0.05 eV. DD-RSH-CAM's share of exact exchange falls from 100% at short range to 18% at long range, which is the inverse of the crystal's electronic permittivity, and is half way between at 0.3 Å. Where a band edge is made of d levels whose shell isn't full, DD-RSH-CAM's gap can be far too wide: by 1 to 3 eV in the monoxides from MnO to NiO (Liu et al., 2020, J. Phys.: Condens. Matter 32, 015502). In our tests it is 0.7 eV too wide in TiO₂, whose shell is empty, and in LiCoO₂, whose cobalt has no moment, it is 6.5 eV where HSE06 gives 4.2.", "At each structure's end our DFT code searched for a lower electronic state, with the net spin free. The atoms were held in that search, so it can miss a state that is lower only once they have moved. For the states that count it found none more than 0.03 eV lower.", "With r²SCAN, VASP also relaxed the states that are stable or nearly so in a larger supercell, of 130 atoms whose images lie 12.6 Å apart, and corrected them likewise. That changed their energies by −0.06 eV at +3, −0.05 eV at +2 and −0.06 eV at +1. DD-RSH-CAM wasn't run in that cell, and its energies at those charges are given the same changes. Any other charge takes the change of the nearest one that was repeated.", "As the Fermi level rises through the gap, the defect's charge goes from +3 to +2, then +1, then 0. (+3/+2) lies 0.73 eV above the valence-band top and 3.59 eV below the conduction-band bottom. (+2/+1) lies 3.81 eV above the valence-band top and 0.51 eV below the conduction-band bottom. (+1/0) isn't settled: at a charge of 0, its electron might trap itself in so polar a crystal, and no distortion that would trap it was calculated. It isn't known whether the defect can turn negative.", "Counting from the valence-band top, the study from r²SCAN's energies, in HSE06's gap of 3.3 eV, has (+3/+2) at 1.25 eV; (+2/+1) at 2.63 eV; (+1/0) not settled. That puts (+3/+2) 2.05 eV and (+2/+1) 0.68 eV below HSE06's conduction-band bottom.", "At a charge of +1, it has 4 O at 2.04 to 2.07 Å and 1 Ba at 2.48 Å. At a charge of +2, with one unpaired electron and 72% of the atoms' spin on one Cu, it has 4 O at 1.91 Å. At a charge of +3, it has 4 O at 1.80 Å.", "The defect's own relaxation in DD-RSH-CAM gained 0.11 eV at +3, 0.06 eV at +2 and 0.17 eV at +1.", "At a charge of +3 the defect can capture an electron from the conduction-band bottom, which frees 3.59 eV. The atoms then move, by 1.3 amu^½ Å in mass-weighted distance, and give 1.26 eV to phonons, so the emission peaks at 2.33 eV. Of that relaxation, 0.44 eV is the correction for the cell's size, mostly for the ions' polarisation beyond it. The motion and its forces are only those within the cell. By the forces that set off that motion, the phonons' mean energy is 83 meV, and so the Huang–Rhys factor is 15. That makes the band 0.76 eV wide at half its height in the cold, and 0.80 eV at 300 K. The two states' parabolas cross 1.1 eV up, which is the classical barrier to capture without light. Any error in DD-RSH-CAM's gap passes into these energies. Stiff modes rule the phonons' mean energy, so the Huang–Rhys factor is a lower bound. This isn't the light of a transition within Cu's own d or f shells, which wasn't calculated. This hybrid's light, as it's calculated here, wasn't checked against measurement.", "Where Cu has a partly filled d or f shell, its levels are less sure, since its starting structures and spins come from semilocal functionals, and a hybrid too can misplace such a shell."]}, "run_times": ["HSE06 single point, with a search for lower states, in our DFT code, 2 runs (60 to 61 atoms): 219 to 255 s each on 8 vCPUs (AMD EPYC).", "HSE06 relaxation, with a search for lower states, in our DFT code, 4 runs (60 to 61 atoms): 163 to 641 s each on 8 vCPUs (AMD EPYC).", "HSE06 band edges of the host in our DFT code (5 atoms): 8 s on 16 vCPUs (AMD EPYC).", "HSE06 relaxation of the host's own cell in our DFT code (5 atoms): 14 s on 8 vCPUs (AMD EPYC).", "HSE06 band edges of the host in our DFT code (5 atoms): 40 s on 8 vCPUs (Intel Xeon).", "DD-RSH-CAM single point, with a search for lower states, in our DFT code, 2 runs (60 to 61 atoms): 339 to 459 s each on 8 vCPUs (AMD EPYC).", "DD-RSH-CAM relaxation, with a search for lower states, in our DFT code, 4 runs (60 to 61 atoms): 299 to 2,673 s each on 8 vCPUs (AMD EPYC, Intel Xeon).", "DD-RSH-CAM band edges of the host in our DFT code (5 atoms): 9 s on 16 vCPUs (AMD EPYC).", "DD-RSH-CAM relaxation of the host's own cell in our DFT code (5 atoms): 21 s on 8 vCPUs (AMD EPYC).", "DD-RSH-CAM band edges of the host in our DFT code (5 atoms): 21 s on 8 vCPUs (AMD EPYC).", "HSE06 single point of a reference in our DFT code (1 atoms): 38 s on 8 vCPUs (AMD EPYC).", "r²SCAN single point, with a search for lower states, in our DFT code, 4 runs (60 to 61 atoms): 29 to 82 s each on 8 vCPUs (AMD EPYC, Intel Xeon).", "r²SCAN single point of a reference in our DFT code (1 atoms): 4 s on 8 vCPUs (AMD EPYC).", "G₀W₀ of the host in our DFT code (5 atoms): 9 s on 16 vCPUs (AMD EPYC).", "G₀W₀ of a doped supercell in our DFT code, 2 runs (61 atoms): 57 to 59 s each on 16 vCPUs (AMD EPYC)."]}